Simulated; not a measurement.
{"formula": "Ca3RhIn2", "space_group": "C2/c", "property": "electric field gradients and quadrupole couplings", "method": {"name": "r²SCAN", "program": "dft", "known_error": "In our tests on 74 crystals, 83 quadrupole couplings of various elements lay typically 10% from the measured ones, and within 25% four times in five, though small ones can be far off."}, "notes": ["The gradients are for atoms at rest. Vzz is the tensor's principal value of largest size. A coupling is the size of eQVzz/h, for the isotope's tabulated quadrupole moment Q (Stone, IAEA, INDC(NDS)-0833, 2021). A site's number counts its element's sites in the structure's order.", "Spin–orbit coupling is left out, which can move the gradients at and beside In. In our tests it moved some heavy elements' by next to nothing, and Bi's in Bi₂Se₃ by over half."], "caution": "Some of these results are doubtful; see the notes after them.", "values": {"sites": {"Ca1": {"Vzz_1e21_V_per_m2": 2.25, "asymmetry": 0.87, "isotope": "43Ca", "quadrupole_coupling_size_MHz": 2.22, "highest_NQR_line_MHz": 0.437}, "Ca2": {"Vzz_1e21_V_per_m2": -2.67, "asymmetry": 0.83, "isotope": "43Ca", "quadrupole_coupling_size_MHz": 2.63, "highest_NQR_line_MHz": 0.523}, "Rh": {"Vzz_1e21_V_per_m2": 11.9, "asymmetry": 0.74}, "In": {"Vzz_1e21_V_per_m2": 14.2, "asymmetry": 0.16, "Vzz_axis": "at 89° to its shortest bond (to In)", "isotope": "115In", "quadrupole_coupling_size_MHz": 265, "highest_NQR_line_MHz": 44.0}}}, "structure": {"cell": {"a": 10.271, "b": 8.799, "c": 7.824, "beta": 113.52}, "sites": [["Ca", "4e", 0, 0.0205, 0.25], ["Ca", "8f", 0.1268, 0.4043, 0.9709], ["Rh", "4e", 0, 0.3223, 0.25], ["In", "8f", 0.1929, 0.2326, 0.6337]], "relaxed_in": "r²SCAN", "starting_structure": "a calculated one from the Alexandria database"}, "ground_state": {"method": "r²SCAN", "program": "dft", "energy_above_hull_meV_per_atom": 71, "magnetic_order": "none"}, "notes_on_the_results": {"notes": ["By Löwdin's projections, In's p orbital along the axis of Vzz holds 0.81 electrons, and the two across it 0.90 each on average. These counts move charge from anions to cations, so they compare only between sites with like neighbours, and to about 0.03 electron. In our tests an imbalance of under 0.2 electron followed the gradient poorly.", "At Ca1, Ca2 and Rh, a coarser mesh of k-points may change the gradient by up to a quarter, or by 0.04 × 10²¹ V/m² where it is small.", "Where the asymmetry is near 1, Vzz's sign and axis say little."]}, "run_times": {"this_property": ["r²SCAN single point with electric field gradients, 2 runs (12 atoms): 13 s (288 k-points) and 59 s (700 k-points) on 16 vCPUs.", "r²SCAN single point (12 atoms, 288 k-points): 20 s on 16 vCPUs (AMD EPYC).", "Together these used 25 vCPU-minutes."]}}